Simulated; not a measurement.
{"formula": "YCu2In", "space_group": "Fm-3m", "property": "Bader charges", "method": {"name": "r²SCAN, with Bader's analysis of the density", "program": "our DFT code", "known_error": "In our tests on over 100 crystals, our DFT code's and VASP's mean charges of an element differed by 0.01 e in the median, and by about 0.3 e at most, in perchlorates, where our DFT code's match a calculation with all the electrons."}, "notes": ["A Bader charge is not an oxidation state: in a salt it's usually smaller, and in an alloy it also counts how the atoms share the space.", "Our own script averages the atoms' charges, and gives any maximum of the density on a bond between two like atoms of a non-metal or metalloid to those atoms.", "Electrons between the atoms, as in an electride, count as an atom's unless the density has a maximum there."], "values": {"mean_charges_e": {"Y": 1.57, "Cu": -0.66, "In": -0.25}, "mean_basin_volumes_Å3": {"Y": 14.9, "Cu": 17.6, "In": 21.7}}, "structure": {"cell": {"a": 6.596}, "sites": [["Y", "4a", 0, 0, 0], ["Cu", "8c", 0.25, 0.25, 0.25], ["In", "4b", 0.5, 0.5, 0.5]], "relaxed_in": "r²SCAN", "starting_structure": "a measured one from the Crystallography Open Database"}, "ground_state": {"method": "r²SCAN", "program": "our DFT code", "energy_above_hull_meV_per_atom": 42, "magnetic_order": "none"}, "run_times": {"this_property": ["Our DFT code, r²SCAN single point with Bader charges (4 atoms, 14×14×14 k-mesh): 13 s on 4 vCPUs (Intel Xeon)."]}}